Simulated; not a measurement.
{"formula": "La2IrPt3Sn4", "space_group": "P-4m2", "property": "optical response and colour of a metal", "method": {"name": "r²SCAN", "program": "dft", "known_error": "In our tests on 21 metals, its reflectance near 633 nm missed the measured one by 4 percentage points in the median, but by 19 to 28 in copper, TiN and AuAl₂, and in an earlier test by 38 in VN."}, "notes": ["The spectrum is that of independent particles, without local fields or spin–orbit coupling. The free electrons' damping isn't calculated, but taken as 0.1 eV. The transitions between bands are smeared by 0.1 eV, and their lifetimes, which would smooth peaks and dips, are left out.", "A reflectance is a flat surface's at normal incidence, and the colour is that of its mirror reflection in daylight. They and ε are means over polarisations. The film is free-standing and has that mean ε, and the sunlight is AM1.5G. The sphere is far smaller than the wavelength, and a value for a range is a mean over photon energy.", "r²SCAN misplaces the f levels of La, so the transitions from or to them are unreliable.", "The lowest plasmon is taken as the first energy at which ε₁ rises through zero with an ε₂ under 2, or under 5 if that zero is sharp. The strongest peak of energy loss can lie far higher. Over 8 eV ε₁ often grazes zero, so the plasmon can be many eV wide, and another zero could have counted. Its energy hasn't been tested against measurement."], "values": {"unscreened_plasma_energy_of_free_electrons_eV": 3.89, "least_unscreened_plasma_energy_over_polarisations_eV": 2.32, "polarisation_of_plasmon_and_onset": "across c", "lowest_plasmon_eV": 12.53, "interband_onset_eV": null, "reflectance_percent": {"450 nm": 40, "550 nm": 50, "633 nm": 49, "650 nm": 51}, "permittivity_at_633_nm": {"ε1": -0.17, "ε2": 15}, "interband_ε2": {"0.5 eV": 67, "0.75 eV": 35, "1 eV": 25, "1.25 eV": 20, "1.5 eV": 17, "2 eV": 15, "3 eV": 9.5, "5 eV": 8.0}, "plasmonic_quality_−ε1/ε2_at_633_nm": 0.01, "colour_CIELAB": {"L*": 76, "a*": -4, "b*": 10, "C*": 11}, "sunlight_absorbed_by_an_opaque_piece_percent": 45, "daylight_through_a_10_nm_film_percent": 31, "width_of_hyperbolic_range_eV": 0.0, "absorption_of_a_small_sphere_in_water_um2_per_um3": {"400 to 700 nm": 20, "700 to 1350 nm": 7.1}, "mean_interband_ε2_from_800_to_2500_nm": 30}, "structure": {"cell": {"a": 4.571, "c": 10.77}, "sites": [["La", "2g", 0, 0.5, 0.244], ["Ir", "1a", 0, 0, 0], ["Pt", "1b", 0.5, 0.5, 0], ["Pt", "2g", 0, 0.5, 0.6303], ["Sn", "1c", 0.5, 0.5, 0.5], ["Sn", "1d", 0, 0, 0.5], ["Sn", "2g", 0, 0.5, 0.8732]], "relaxed_in": "r²SCAN", "starting_structure": "a calculated one from the Alexandria database"}, "ground_state": {"method": "r²SCAN", "program": "dft", "energy_above_hull_meV_per_atom": 29, "magnetic_order": "none"}, "notes_on_the_results": {"notes": ["The free electrons' plasma energy is 3.89 eV (4.5 across c and 2.3 along c). The plasmon is given for light polarised across c, where the crystal conducts best. That polarisation's ε₁ first rises through zero at 1.44 eV, but with an ε₂ of 18 that is too damped to count as a plasmon. The lowest zero that is sharp, or has little loss, is the plasmon at 12.53 eV.", "For light polarised across c, the ε₂ of the transitions between bands is already over 1 at 0.3 eV, the lowest energy that is looked at, so no onset is given. A clear window, in which it stays under 1 just above the plasmon, is looked for only where the plasmon lies under 5 eV.", "At 633 nm, by axis, ε is 0.66 + 17i across c and −1.8 + 10i along c. Depending on the polarisation, it reflects 51% across c and 47% along c, a contrast of 4 points.", "The absorption of a small sphere of it in water has no strong, clear peak between 0.5 and 5 eV, but rises to 56 μm² per μm³ by 5 eV. The sphere's plasmon needs ε₁ near −3.5 and a small ε₂.", "From 4.75 eV to 5.98 eV, ε₁ is negative for one polarisation and positive for another, and that is the widest of several such stretches. But to count as hyperbolic it has to be larger in size than ε₂ in both, and no such range is 0.05 eV wide. Within that stretch it comes nearest at 5.28 eV, where ε is 2.0 + 7.0i across c and −2.4 + 8.1i along c."]}, "run_times": {"this_property": ["r²SCAN single point with independent-particle optics (10 atoms, 256 k-points, 128-point k-mesh for the optics, 185 bands, k·p interpolation between the k-points): 2.5 min on 4 vCPUs (AMD EPYC)."]}}